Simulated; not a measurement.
{"formula": "AgAl5S8", "space_group": "F-43m", "property": "relaxed structure and formation energy", "method": {"name": "r²SCAN", "program": "dft", "known_error": "On compounds other than oxides and halides in our tests, it missed measured formation enthalpies by 0.06 eV per atom and volumes by 1.6% on average. Its competing phases and elements may have used any of our builds. Put on one zero, their energies agreed within 0.13 meV per atom in nine of ten, but about one magnetic run in fifty ended in another state."}, "notes": ["A learned potential took the relaxation's first steps, and DFT finished it. No distortion of lower symmetry was looked for, except any that an order of spins or orbitals brings, so the crystal may be unstable against one.", "The hull is built from a list of measured and predicted phases of these elements, in the same method. Most of those were relaxed by a learned potential and then loosely by DFT, which in a few left the potential's cell as it was.", "In our tests the cohesive energies of 22 transition metals missed by 0.4 eV per atom on average, and a compound carries its elements' errors in proportion.", "A label such as Al1 counts that element's sites, in the structure's order.", "The formation energy is relative to fcc Ag, fcc Al and orthorhombic S₈.", "Our list of phases has no other structure of this formula, so none was compared.", "The relaxed crystal is itself among the listed phases, one from the Materials Project.", "r²SCAN puts Cu's and Ag's filled d levels too high, so such a compound's gap is typically 0.6 to 1.1 eV too narrow, and can close."], "structure": {"cell": {"a": 10.12}, "sites": [["Ag", "4a", 0, 0, 0], ["Al", "4c", 0.25, 0.25, 0.25], ["Al", "16e", 0.6318, 0.6318, 0.6318], ["S", "16e", 0.3832, 0.3832, 0.3832], ["S", "16e", 0.8632, 0.8632, 0.8632]], "relaxed_in": "r²SCAN", "before_relaxation": {"source": "a calculated one from the Materials Project", "space_group": "F-43m", "cell": {"a": 10.184}, "sites": [["Ag", "4a", 0, 0, 0], ["Al", "4c", 0.25, 0.25, 0.25], ["Al", "16e", 0.6318, 0.6318, 0.6318], ["S", "16e", 0.3835, 0.3835, 0.3835], ["S", "16e", 0.863, 0.863, 0.863]]}}, "values": {"formation_energy_eV_per_atom": -1.122, "energy_above_hull_meV_per_atom": 27, "cohesive_energy_eV_per_atom": 4.3, "band_gap_eV": 1.93, "gap_is_direct": false, "least_direct_gap_eV": 1.96, "density_g_per_cm3": 3.2, "volume_Å3_per_atom": 18.51, "magnetic_order": "none", "dimensions_of_bonding": 3, "is_polar": false, "nearest_neighbours_Å": {"Al–S": 2.33, "Ag–S": 2.4}, "neighbours": {"Ag": "4 S at 2.40 Å [AgS₄ tetrahedron]", "Al1": "4 S at 2.33 Å [AlS₄ tetrahedron]", "Al2": "6 S (3 at 2.34 and 3 at 2.52 Å) [AlS₆ octahedron, angles 83 to 95°]", "S1": "4 Al (1 at 2.33 and 3 at 2.52 Å)", "S2": "3 Al at 2.34 Å and 1 Ag at 2.40 Å"}, "shortest_distances_of_other_pairs_Å": {"Al–Al": 3.38}, "lowest_mixture_of_other_formulas": [{"formula": "Al2S3", "space_group": "I4_1/amd", "share_of_atoms": 0.714, "formation_energy_eV_per_atom": -1.244, "structure_is_from": "the Materials Project"}, {"formula": "AgAlS2", "space_group": "I-42d", "share_of_atoms": 0.286, "formation_energy_eV_per_atom": -0.913, "structure_is_from": "the Materials Project"}], "energy_above_that_mixture_meV_per_atom": 27}, "measured": ["Measured on Ag0.5Al2.5S4 (alloy, spinel, Fd-3m): density 3.26 g/cm³ (X-ray density)."], "notes_on_the_results": {"notes": ["Through its 4 S, Ag shares corners with 12 Al. Through its 4 S, Al1 shares corners with 12 Al (Al–S–Al 120°). Through its 6 S, Al2 shares edges with 6 Al, and corners with 3 Ag and 3 Al (Al–S–Al 120°).", "No moments survive from a start with parallel spins.", "The band gap is indirect, from a point near k = (0.33, 0.33, 0) to Γ. At their nearest, the two edges' k-points lie 0.29 Å⁻¹ apart. The least direct gap lies at Γ. Here k is in the reciprocal axes of the conventional cell."]}, "run_times": {"relaxation_and_ground_state": ["r²SCAN single point, 2 runs (14 atoms): 11 s (4×4×4 k-mesh, spin-polarised) and 12 s (6×6×6 k-mesh) on 4 vCPUs (Intel Xeon).", "r²SCAN relaxation (14 atoms, 4×4×4 k-mesh, 4 steps): 11 s on 4 vCPUs (Intel Xeon 6975P-C).", "r²SCAN single point with band energies, 2 runs (14 atoms, 4×4×4 k-mesh): 6 s (bands at 9 k-points) and 9 s (bands at 21 k-points) on 4 vCPUs.", "Together these used 3.3 vCPU-minutes."]}}